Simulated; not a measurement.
{"formula": "Y2Si2O7", "space_group": "P2_1/m", "property": "band gap", "method": {"name": "HSE06, without phonons or spin–orbit coupling, but for the values that name the coupling", "program": "dft"}, "notes": ["Coordinates of k are in the reciprocal axes of the conventional cell.", "The remaining notes are on the crystal's structure and ground state.", "A real form can lie above another if it is made at high pressure or temperature. DFT can also misrank two forms, as r²SCAN puts rutile above anatase, and hcp Co above bcc."], "caution": "The crystal's structure or ground state is in some doubt; see the notes after the results.", "structure": {"cell": {"a": 5.038, "b": 8.074, "c": 7.342, "beta": 108.82}, "sites": [["Y", "4f", 0.2296, 0.008, 0.2521], ["Si", "2e", 0.1532, 0.25, 0.5731], ["Si", "2e", 0.7131, 0.25, 0.1325], ["O", "2e", 0.428, 0.25, 0.1856], ["O", "2e", 0.9287, 0.25, 0.6871], ["O", "2e", 0.9897, 0.25, 0.3354], ["O", "4f", 0.2173, 0.5847, 0.9664], ["O", "4f", 0.3304, 0.0805, 0.5934]], "relaxed_in": "r²SCAN", "starting_structure": "a calculated one from the Materials Project"}, "values": {"band_gap_eV": 7.07, "gap_type": "indirect", "valence_top_at": "zone-boundary point k = (0.5, 0, 0)", "conduction_bottom_at": "Γ", "least_direct_gap_eV": 7.19, "least_direct_gap_at": "Γ", "band_gap_with_spin_orbit_eV": 7.07}, "ground_state": {"method": "r²SCAN", "program": "dft", "energy_above_hull_meV_per_atom": 6, "band_gap_eV": 6.0, "magnetic_order": "none"}, "notes_on_the_results": {"notes": ["Spin–orbit coupling doesn't change the gap in r²SCAN on this structure, and so is taken not to change HSE06's.", "The remaining notes are on the crystal's structure and ground state.", "The crystal lies 6 meV per atom above another structure of this formula, a measured one (COD 2013549) in space group C2/m."], "on_the_method": {"known_error": "In our tests on 19 crystals other than halides to which it gave over 6 eV, HSE06 missed the measured gap, mostly an edge of absorption, by 0.65 eV on average, and was usually too narrow."}}, "run_times": {"this_property": ["HSE06 single point with band energies (22 atoms, 24 k-points, bands at 1 k-point): 58 s on 16 vCPUs (AMD EPYC).", "r²SCAN+SOC single point with band energies (22 atoms, 36 k-points, with a search for the band edges): 5.8 min on 16 vCPUs (AMD EPYC).", "Together these used 1.8 vCPU-hours.", "Of these, the runs added for a study of the band edges with spin–orbit coupling used 93 vCPU-minutes."]}}